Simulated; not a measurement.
{"material": "amorphous SiO₂/largely crystalline HfO₂ with an oxide layer of 50% Al and 50% Na", "family": "dipole layers between amorphous silica and largely crystalline hafnia", "design": {"dopant": "Na", "codopant": "Al", "share": 50}, "added_cations_1e14_per_cm2": {"Al": 3.63, "Na": 3.63}, "method": "Learned potentials made this structure. NEP89 quenched the two films, and PET-MAD relaxed them, and then, with every mass set to 25 u, melted the middle of the stack at 5000 K, held it at 3200 K for 4.5 ps, cooled it to 1400 K in 9 ps and then to 100 K, and relaxed it. r²SCAN at 500 eV (PAW, Γ point, dipole correction) then relaxed it for up to 12 steps, towards 0.12 eV/Å. Atoms tagged 0 stayed where the potentials put them, and those tagged 2 moved as one body. The undoped stacks' and crystalline oxides' values were calculated beforehand in the DFT code, with the same PAW files. A threshold shift is the vacuum step of a blank, which is the same stack with a layer of HfO₂, less this stack's.", "check_against_measurements": "This method missed its check: for six elements, differences between mean shifts were 0.32 V off, where 0.25 was allowed and predicting no change gives 0.44. That supports a large change's direction, and not its size. The other quantities are unchecked. Measured with Al alone, in other stacks: +40 mV for each 10¹⁴/cm² (Suarez-Segovia et al., IEEE Electron Device Letters), and +0.12 V for 0.56 nm of its oxide (Zheng et al., IEEE Transactions on Electron Devices, 2022). No measured shift was compared for Na.", "limits": "There is no silicon channel, gate metal or fixed charge, and the layer was put at the interface by hand. The potentials have no explicit long-range electrostatics. PET-MAD's energies favour large dipoles more than r²SCAN's do, so it probably exaggerates differences between layers. The slab's free faces can set its gap. The melt's height is fixed by an assumed volume for each oxide, which the added thickness mostly repeats.", "note": "This is one small glass. Its step scatters from glass to glass by 0.6 to 1.2 V, depending on the layer, so only the mean of many is a prediction. A state's shares are as the DFT code divides it among the atoms, and another division would give other shares.", "zero_of_the_shifts": "The blank only adds HfO₂ to HfO₂, which should shift nothing, yet its vacuum step lies 0.26 ± 0.05 V from that of the stack with no layer, for an unknown cause. So the zero of these shifts is unsure by about that much, and those from the blank were mostly more negative than the measured ones.", "threshold_shift_of_all_cells_V": {"mean": -0.811, "standard_error": 0.077, "cells": 125, "mean_from_the_stack_with_no_layer": -0.545}, "r2SCAN": {"vacuum_step_hafnia_less_silica_eV": -1.474, "slab_gap_eV": 4.152, "highest_filled_state_shares": {"O": 0.95, "Si": 0.03, "Hf": 0.01, "Na": 0.0, "Al": 0.01}, "lowest_empty_state_shares": {"O": 0.42, "Si": 0.0, "Hf": 0.57, "Na": 0.0, "Al": 0.01}, "threshold_shift_V": -0.026, "largest_force_left_eV_per_angstrom": 0.112, "dopants": {"Al": {"effective_coordination_number": 4.05, "oxygen_bond_angstrom": 1.779, "share_of_its_oxygens_on_Si": 0.31, "share_of_its_oxygens_on_Hf": 0.62}, "Na": {"effective_coordination_number": 3.99, "oxygen_bond_angstrom": 2.393, "share_of_its_oxygens_on_Si": 0.38, "share_of_its_oxygens_on_Hf": 0.56}}, "Si_O_Si_bridges": 46, "oxygens_on_one_Si": 5, "O_O_bonds": 0}, "structure_from_the_learned_potentials": {"cell_angstrom": [10.5, 10.5, 28.0], "elements": "O Si O O O O Si O O O Si O O O Si O O Si O Si O Si O O O Si O Si Si O Si Si O O O O Si O O O O O Si O O O O O Si Si Si Si O O O O O O O O Si O O Si Si Si O O Si O Si O O Hf O Hf Hf Hf Hf O Hf O Hf Hf O O Hf O Hf O Hf O Hf O O Hf O O O Hf O Hf O O O O O O O O O O Hf O O O O O O O O O O O Hf Hf Hf O Hf O O Hf O O O O Hf O Hf O Hf O O O Na Na O Al O Al Na O Al O O Al O Na O O", "tags": "0101000010011010010001010111010000100011110111101101010110111110100100111122112212211212121122221111122122211221212221111222122111121211122221211111111111111111", "positions_angstrom": [[2.121, 7.28, 5.048], [6.439, 9.159, 9.659], [10.264, 1.556, 7.783], [2.76, 1.509, 17.139], [2.691, 8.242, 7.538], [8.355, 8.876, 6.603], [4.831, 10.38, 5.932], [0.05, 10.174, 5.823], [8.51, 1.857, 11.305], [6.27, 8.581, 8.171], [0.687, 0.964, 6.56], [2.289, 9.147, 10.599], [1.556, 2.578, 9.625], [10.127, 7.461, 5.419], [1.248, 7.984, 10.944], [0.096, 8.623, 7.835], [5.405, 4.219, 6.198], [5.25, 5.36, 10.043], [1.073, 3.748, 7.388], [0.381, 2.865, 8.542], [3.674, 9.359, 5.354], [9.324, 3.243, 11.091], [3.021, 3.514, 5.525], [7.755, 8.337, 10.188], [0.8, 4.905, 5.064], [4.225, 3.464, 12.195], [4.984, 2.84, 13.491], [6.001, 1.731, 14.102], [0.868, 6.426, 5.632], [5.044, 3.878, 10.83], [1.425, 3.586, 5.813], [3.498, 0.993, 8.155], [4.831, 1.484, 5.458], [4.603, 10.494, 7.524], [6.848, 0.182, 10.165], [6.742, 6.724, 6.441], [9.913, 8.779, 6.373], [4.023, 2.496, 7.757], [3.55, 0.69, 9.727], [2.03, 4.848, 11.054], [6.487, 0.947, 12.763], [8.515, 4.448, 11.824], [6.857, 8.356, 6.685], [4.011, 6.249, 10.542], [1.682, 6.994, 12.132], [9.666, 3.481, 9.495], [6.71, 5.849, 10.564], [1.055, 6.288, 7.251], [3.085, 6.03, 11.901], [7.494, 5.735, 11.982], [1.317, 7.613, 8.141], [8.728, 8.431, 11.461], [0.813, 2.128, 5.41], [10.325, 8.666, 11.289], [2.126, 0.716, 7.302], [3.914, 10.216, 12.253], [2.936, 2.522, 11.852], [6.137, 9.443, 5.689], [8.353, 9.832, 12.214], [1.177, 7.088, 9.627], [3.726, 9.916, 10.714], [0.266, 3.037, 11.848], [3.611, 4.797, 12.902], [5.452, 5.758, 6.812], [7.522, 0.619, 11.587], [3.242, 7.932, 6.02], [4.287, 6.706, 6.205], [4.958, 8.951, 10.255], [4.372, 2.923, 6.214], [5.309, 5.519, 8.418], [1.714, 3.293, 11.089], [6.483, 5.769, 13.203], [0.764, 2.219, 18.643], [8.605, 8.546, 15.877], [2.595, 3.378, 20.931], [4.346, 4.792, 21.416], [4.559, 5.588, 17.485], [9.711, 3.688, 18.811], [4.345, 10.04, 21.43], [6.1, 5.904, 21.136], [6.205, 8.585, 18.754], [9.594, 3.375, 20.934], [0.845, 4.79, 21.416], [2.378, 8.582, 18.763], [2.71, 4.374, 17.181], [2.595, 0.652, 21.134], [9.568, 8.84, 18.866], [4.344, 8.666, 22.902], [0.854, 0.745, 17.292], [7.841, 3.417, 22.889], [4.581, 0.625, 17.408], [4.74, 6.009, 15.575], [9.596, 2.124, 22.518], [2.595, 8.626, 20.946], [4.342, 3.42, 22.887], [0.846, 10.038, 21.43], [5.941, 4.103, 17.26], [7.787, 9.736, 19.379], [5.615, 9.34, 16.99], [1.205, 5.812, 17.466], [4.482, 1.975, 18.945], [7.847, 4.79, 21.42], [0.845, 6.224, 22.947], [6.405, 1.342, 17.473], [4.346, 0.981, 22.947], [6.092, 3.38, 20.932], [6.093, 8.628, 20.947], [1.047, 4.653, 19.318], [7.861, 4.482, 19.339], [0.846, 0.98, 22.948], [0.848, 3.419, 22.887], [8.435, 2.338, 18.107], [2.596, 7.371, 22.526], [4.253, 4.507, 19.322], [7.851, 6.224, 22.95], [9.595, 0.647, 21.139], [6.098, 0.653, 21.136], [1.435, 6.643, 15.695], [0.561, 7.466, 18.556], [3.963, 7.152, 12.871], [10.217, 8.427, 14.84], [9.597, 5.902, 21.132], [9.594, 8.624, 20.945], [4.345, 6.226, 22.946], [6.382, 3.006, 18.759], [7.844, 10.038, 21.432], [6.096, 2.128, 22.517], [8.258, 7.784, 17.735], [2.736, 3.114, 18.788], [7.27, 2.381, 14.876], [2.115, 9.205, 14.086], [2.596, 2.129, 22.516], [4.261, 9.653, 19.073], [2.594, 5.905, 21.131], [3.031, 6.89, 18.097], [10.245, 1.605, 15.898], [8.275, 1.427, 16.306], [7.846, 0.979, 22.952], [9.597, 7.371, 22.526], [0.846, 8.666, 22.902], [6.097, 7.373, 22.527], [4.957, 8.638, 14.349], [7.841, 8.664, 22.903], [5.864, 6.755, 18.416], [0.275, 10.334, 13.296], [7.666, 5.641, 17.225], [7.686, 10.229, 15.319], [5.451, 6.862, 14.202], [9.543, 10.054, 17.234], [3.602, 8.862, 13.314], [0.027, 6.346, 13.62], [7.043, 7.701, 15.094], [6.039, 9.52, 15.28], [5.203, 0.714, 15.145], [8.567, 7.003, 12.218], [1.42, 8.37, 15.403], [9.92, 4.913, 17.253], [3.485, 4.114, 15.012], [0.841, 9.983, 19.251], [1.901, 9.364, 16.894]]}, "structure_after_r2SCAN": {"cell_angstrom": [10.5, 10.5, 28.0], "elements": "O Si O O O O Si O O O Si O O O Si O O Si O Si O Si O O O Si O Si Si O Si Si O O O O Si O O O O O Si O O O O O Si Si Si Si O O O O O O O O Si O O Si Si Si O O Si O Si O O Hf O Hf Hf Hf Hf O Hf O Hf Hf O O Hf O Hf O Hf O Hf O O Hf O O O Hf O Hf O O O O O O O O O O Hf O O O O O O O O O O O Hf Hf Hf O Hf O O Hf O O O O Hf O Hf O Hf O O O Na Na O Al O Al Na O Al O O Al O Na O O", "tags": "0101000010011010010001010111010000100011110111101101010110111110100100111122112212211212121122221111122122211221212221111222122111121211122221211111111111111111", "positions_angstrom": [[2.121, 7.28, 5.048], [6.464, 9.16, 9.652], [10.264, 1.556, 7.783], [2.961, 1.684, 17.126], [2.691, 8.242, 7.538], [8.355, 8.876, 6.603], [4.831, 10.38, 5.932], [0.05, 10.174, 5.823], [8.541, 1.86, 11.243], [6.27, 8.581, 8.171], [0.687, 0.964, 6.56], [2.334, 9.174, 10.615], [1.566, 2.618, 9.63], [10.127, 7.461, 5.419], [1.305, 8.002, 10.945], [0.096, 8.623, 7.835], [5.405, 4.219, 6.198], [5.262, 5.384, 10.045], [1.073, 3.748, 7.388], [0.381, 2.865, 8.542], [3.674, 9.359, 5.354], [9.34, 3.255, 11.067], [3.021, 3.514, 5.525], [7.812, 8.364, 10.14], [0.8, 4.905, 5.064], [4.256, 3.498, 12.196], [5.065, 2.892, 13.471], [6.121, 1.822, 14.082], [0.868, 6.426, 5.632], [5.065, 3.905, 10.823], [1.425, 3.586, 5.813], [3.498, 0.993, 8.155], [4.831, 1.484, 5.458], [4.603, 10.494, 7.524], [6.845, 0.189, 10.161], [6.742, 6.724, 6.441], [9.913, 8.779, 6.373], [4.023, 2.496, 7.757], [3.567, 0.71, 9.721], [2.034, 4.89, 11.127], [6.574, 0.989, 12.767], [8.519, 4.451, 11.791], [6.857, 8.356, 6.685], [4.028, 6.271, 10.563], [1.741, 7.052, 12.161], [9.673, 3.506, 9.475], [6.719, 5.894, 10.564], [1.055, 6.288, 7.251], [3.136, 6.076, 11.946], [7.55, 5.768, 11.955], [1.317, 7.613, 8.141], [8.788, 8.456, 11.414], [0.813, 2.128, 5.41], [10.383, 8.704, 11.261], [2.126, 0.716, 7.302], [4.016, 10.281, 12.211], [2.955, 2.567, 11.868], [6.137, 9.443, 5.689], [8.392, 9.843, 12.179], [1.216, 7.102, 9.634], [3.775, 9.935, 10.694], [0.274, 3.044, 11.831], [3.678, 4.838, 12.921], [5.452, 5.758, 6.812], [7.559, 0.63, 11.562], [3.242, 7.932, 6.02], [4.287, 6.706, 6.205], [4.984, 8.937, 10.243], [4.372, 2.923, 6.214], [5.309, 5.519, 8.418], [1.728, 3.333, 11.1], [6.588, 5.847, 13.212], [0.958, 2.404, 18.605], [8.782, 8.708, 15.861], [2.815, 3.555, 20.908], [4.565, 4.969, 21.394], [4.767, 5.786, 17.49], [9.911, 3.873, 18.777], [4.564, 10.216, 21.407], [6.319, 6.081, 21.113], [6.428, 8.77, 18.734], [9.814, 3.551, 20.912], [1.064, 4.966, 21.394], [2.596, 8.78, 18.741], [2.927, 4.557, 17.177], [2.814, 0.829, 21.111], [9.788, 9.036, 18.84], [4.564, 8.842, 22.879], [1.048, 0.945, 17.25], [8.061, 3.594, 22.866], [4.786, 0.79, 17.38], [4.898, 6.196, 15.581], [9.816, 2.3, 22.495], [2.814, 8.803, 20.924], [4.561, 3.597, 22.864], [1.066, 10.215, 21.407], [6.137, 4.28, 17.229], [8.009, 9.926, 19.36], [5.774, 9.472, 16.962], [1.418, 6.0, 17.479], [4.69, 2.157, 18.912], [8.067, 4.967, 21.397], [1.064, 6.401, 22.924], [6.616, 1.491, 17.467], [4.565, 1.158, 22.924], [6.312, 3.557, 20.91], [6.312, 8.804, 20.924], [1.255, 4.828, 19.298], [8.07, 4.661, 19.316], [1.065, 1.157, 22.925], [1.068, 3.595, 22.864], [8.636, 2.551, 18.031], [2.815, 7.548, 22.503], [4.477, 4.68, 19.302], [8.07, 6.401, 22.927], [9.814, 0.824, 21.116], [6.317, 0.829, 21.113], [1.613, 6.817, 15.705], [0.783, 7.656, 18.565], [4.036, 7.204, 12.896], [10.394, 8.587, 14.825], [9.816, 6.079, 21.109], [9.813, 8.8, 20.922], [4.565, 6.402, 22.923], [6.581, 3.19, 18.725], [8.063, 10.214, 21.409], [6.315, 2.305, 22.494], [8.468, 7.976, 17.734], [2.948, 3.286, 18.766], [7.395, 2.492, 14.829], [2.312, 9.335, 14.091], [2.816, 2.305, 22.493], [4.483, 9.834, 19.064], [2.814, 6.081, 21.108], [3.239, 7.079, 18.1], [10.428, 1.798, 15.864], [8.453, 1.585, 16.263], [8.065, 1.156, 22.929], [9.816, 7.547, 22.503], [1.065, 8.842, 22.879], [6.317, 7.55, 22.504], [5.212, 8.763, 14.21], [8.06, 8.841, 22.88], [6.086, 6.941, 18.414], [0.473, 10.387, 13.174], [7.877, 5.829, 17.2], [7.84, 10.371, 15.311], [5.614, 6.978, 14.186], [9.736, 10.246, 17.199], [3.763, 8.939, 13.289], [0.146, 6.459, 13.719], [7.236, 7.815, 15.109], [6.212, 9.624, 15.259], [5.348, 0.824, 15.155], [8.648, 7.019, 12.152], [1.595, 8.533, 15.404], [10.13, 5.103, 17.227], [3.738, 4.256, 15.044], [1.054, 10.18, 19.225], [2.09, 9.538, 16.872]]}, "run_times": ["melt and quench of 2 cells with the learned potential PET-MAD, 64 runs (160 atoms): 2,497 to 6,176 s each on 4 vCPUs (AMD EPYC, Intel Xeon).", "r²SCAN relaxation, 125 runs (160 atoms): 102 to 936 s each on 16 vCPUs (AMD EPYC, Intel Xeon).", "HSE06 single point, 4 runs (160 atoms): 386 to 855 s each on 16 vCPUs (AMD EPYC, Intel Xeon)."]}